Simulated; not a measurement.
{"formula": "Pt2ZnAl", "space_group": "P4/mmm", "property": "Bader charges", "method": {"name": "r²SCAN, with Bader's analysis of the density", "program": "our DFT code", "known_error": "In our tests on over 100 crystals, our DFT code's and VASP's mean charges of an element differed by 0.01 e in the median, and by about 0.3 e at most, in perchlorates, where our DFT code's match a calculation with all the electrons."}, "notes": ["A Bader charge is not an oxidation state: in a salt it's usually smaller, and in an alloy it also counts how the atoms share the space.", "Our own script averages the atoms' charges, and gives any maximum of the density on a bond between two like atoms of a non-metal or metalloid to those atoms.", "Electrons between the atoms, as in an electride, count as an atom's unless the density has a maximum there.", "The values leave out spin–orbit coupling."], "caution": "The crystal's structure or ground state is in some doubt; see the notes after the results.", "values": {"mean_charges_e": {"Pt": -1.35, "Zn": 0.61, "Al": 2.1}, "mean_basin_volumes_Å3": {"Pt": 20.7, "Zn": 10.2, "Al": 5.3}}, "structure": {"cell": {"a": 4.004, "c": 3.548}, "sites": [["Pt", "2e", 0, 0.5, 0.5], ["Zn", "1a", 0, 0, 0], ["Al", "1c", 0.5, 0.5, 0]], "relaxed_in": "r²SCAN", "starting_structure": "a calculated one from the Alexandria database"}, "ground_state": {"method": "r²SCAN", "program": "our DFT code", "energy_above_hull_meV_per_atom": 40, "magnetic_order": "none"}, "notes_on_the_results": {"notes": ["The remaining notes are on the crystal's structure and ground state.", "Another structure of this formula, one from Alexandria in space group P4/mmm too but with its atoms arranged differently, lies 24 meV per atom below the crystal."]}, "run_times": {"this_property": ["Our DFT code, r²SCAN single point with Bader charges (4 atoms, 3,718 k-points): 41 s on 4 vCPUs (Intel Xeon)."]}}